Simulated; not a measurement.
{"formula": "B", "space_group": "Pnnm", "property": "electric field gradients and quadrupole couplings", "method": {"name": "r²SCAN", "program": "dft", "known_error": "In our tests on 74 crystals, 83 quadrupole couplings of various elements lay typically 10% from the measured ones, and within 25% four times in five, though small ones can be far off."}, "notes": ["The gradients are for atoms at rest. Vzz is the tensor's principal value of largest size. A coupling is the size of eQVzz/h, for the isotope's tabulated quadrupole moment Q (Stone, IAEA, INDC(NDS)-0833, 2021). A site's number counts its element's sites in the structure's order.", "The remaining notes are on the crystal's structure and ground state.", "A real form can lie above another if it is made at high pressure or temperature. DFT can also misrank two forms, as r²SCAN puts rutile above anatase, and hcp Co above bcc.", "The gap in r²SCAN is typically 20 to 30% too narrow, by our tests."], "caution": "Some of these results are doubtful; see the notes after them.", "structure": {"cell": {"a": 5.031, "b": 5.6, "c": 6.935}, "sites": [["B", "4g", 0.1479, 0.2292, 0], ["B", "4g", 0.3302, 0.9807, 0], ["B", "4g", 0.3357, 0.4924, 0], ["B", "8h", 0.1531, 0.4072, 0.2081], ["B", "8h", 0.1606, 0.7192, 0.1253]], "relaxed_in": "r²SCAN", "starting_structure": "a calculated one from the Materials Project"}, "values": {"sites": {"B1": {"Vzz_1e21_V_per_m2": -1.59, "asymmetry": 0.07, "Vzz_axis": "towards a neighbouring B", "isotope": "11B", "quadrupole_coupling_size_MHz": 1.57, "highest_NQR_line_MHz": 0.783}, "B2": {"Vzz_1e21_V_per_m2": -3.04, "asymmetry": 0.61, "Vzz_axis": "at 30° to its shortest bond (to B)", "isotope": "11B", "quadrupole_coupling_size_MHz": 2.98, "highest_NQR_line_MHz": 1.58}, "B3": {"Vzz_1e21_V_per_m2": -1.55, "asymmetry": 0.0, "Vzz_axis": "towards a neighbouring B", "isotope": "11B", "quadrupole_coupling_size_MHz": 1.52, "highest_NQR_line_MHz": 0.762}, "B4": {"Vzz_1e21_V_per_m2": -0.29, "asymmetry": 0.45, "Vzz_axis": "at 42° to its shortest bond (to B)", "isotope": "11B", "quadrupole_coupling_size_MHz": 0.287, "highest_NQR_line_MHz": 0.148}, "B5": {"Vzz_1e21_V_per_m2": -0.4, "asymmetry": 0.95, "Vzz_axis": "at 37° to its shortest bond (to B)", "isotope": "11B", "quadrupole_coupling_size_MHz": 0.396, "highest_NQR_line_MHz": 0.226}}}, "ground_state": {"method": "r²SCAN", "program": "dft", "energy_above_hull_meV_per_atom": 29, "magnetic_order": "none"}, "notes_on_the_results": {"notes": ["By Löwdin's projections, B1's p orbital along the axis of Vzz holds 0.94 electrons, and the two across it 0.71 each on average; B2's p orbital along the axis of Vzz holds 0.98 electrons, and the two across it 0.63 each on average; B3's p orbital along the axis of Vzz holds 0.95 electrons, and the two across it 0.72 each on average. These counts move charge from anions to cations, so they compare only between sites with like neighbours, and to about 0.03 electron. They can explain a change of tens of percent in a gradient, but no smaller one.", "Where the asymmetry is near 1, Vzz's sign and axis say little.", "The remaining notes are on the crystal's structure and ground state.", "Another structure of this formula, a measured one (COD 9017847) in space group R-3m, lies 29 meV per atom below the crystal."]}, "run_times": {"this_property": ["r²SCAN single point with electric field gradients (28 atoms, 200 k-points): 5 s on 16 vCPUs (AMD EPYC).", "r²SCAN single point (28 atoms, 200 k-points): 6 s on 16 vCPUs (Intel Xeon).", "Together these used 2.9 vCPU-minutes."]}}